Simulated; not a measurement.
{"material": "Fm-3m HfO₂(110), distorted by relaxation, on P4₂/mnm RuO₂(100)", "what": "A dielectric film's permittivity, and the inverse capacitance of its ideal interface, calculated in r²SCAN+rVV10", "check_against_measurements": "The interface capacitance from this method failed its check against measurements, so it is only an ideal, abrupt interface's and shouldn't be taken for a real device's. On six measured capacitors it did worse than guessing, being about 60 m²/F too low for two of amorphous Al₂O₃, for which sapphire stood in, and from 7 too low to 9 too high for the others. The permittivities were far better than guessing, but also missed the bars that were set beforehand: the static one through a few crystals with soft modes, and the electronic one narrowly.", "cell": {"method": "Both lattices are from r²SCAN+rVV10 in VASP, and the electrode is strained to fit the film. This is the pair's smallest fit, whose faces needn't be those that would grow. The learned potential PET-MAD, with D3's dispersion, relaxed 32 placings and chose the endings and how the two lie. r²SCAN+rVV10 in our DFT code then relaxed the stack to 0.01 eV/Å, within any symmetry that it nearly had, and with the electrode's last 3 Å held where that potential left it. The DFT runs have no spin. It wasn't searched for unstable modes, and nothing tests whether the two would react.", "film": {"bulk_lattice_lengths_A": [5.038, 5.038, 5.038], "atoms": 108, "thickness_between_outer_atoms_A": 21.3, "plane_at_the_interface_before_relaxing": "3 Hf and 6 O"}, "electrode": {"bulk_lattice_lengths_A": [4.469, 4.469, 3.11], "atoms": 72, "thickness_between_outer_atoms_A": 13.5, "plane_at_the_interface_before_relaxing": "4 O", "strain_in_the_plane": "−0.8% and −2.4%"}, "shortest_distance_across": "1.85 Å, from the electrode's Ru to the film's O"}, "warnings": ["Some of these results are doubtful; see the notes after them."], "definitions": "The permittivity is along the film's normal. For a film of thickness t, 1/C per area is t/(ε ε₀) plus this one interface's inverse capacitance, and a capacitor's other interface adds its own. t counts from where the film would begin if all its atoms had the density of its middle, and each Å by which that plane is moved into the film adds 11.29/ε m²/F. A negative value only means that the film acts thinner than t. The added oxide thickness is the same quantity in Å of SiO₂. The electrode's imperfect screening is included. A small part of that, the Fermi level's rise within its bands, was worked out from its levels outside the program. Here t counts from 0.71 Å above the electrode's highest atom. Our DFT code's own output counts t from the input's dielectric_boundary, midway between the two sides, and lacks that small part, so it prints another value.", "with_relaxed_ions": {"method": "r²SCAN+rVV10, on 4×3 k-points with 0.15 eV of Gaussian smearing. A charged sheet over the film draws in 3×10¹² electrons per cm², and the values come from a straight line through the potential's change in the film. The ions relax in its field, at 0 K, with the film free along its normal and in shear but clamped in its plane. Constant forces cancel those that the first relaxation left.", "program": "Our DFT code (PAW, 500 eV)", "known_error": "The permittivity was a median of 4% from measurements at room temperature, on 39 crystals, but four of the five measured above 30 came out 18 to 110% too high. The inverse capacitance failed its check, and in trials on about 40 stacks a thicker film, a tighter relaxation or an electrode's finer k-mesh moved it by up to 0.8 m²/F, but for one that then fell into another structure.", "warnings": ["Some of these results are doubtful; see the notes after them."], "why_null": "The film is too thin or uneven for one permittivity, which varies by 19% in its middle.", "errors_from_the_lines_bend_and_any_leak_alone": {"permittivity": 7.0, "inverse_capacitance_m2_per_F": 0.6}, "static_permittivity": null, "inverse_interface_capacitance_m2_per_F": 2.3, "added_oxide_thickness_A": 0.8, "notes_on_the_results": {"warnings": ["The gate stack's results may be inaccurate because the permittivity varies by 18.6% near the middle of the film. Use a thicker film of one material.", "So high a permittivity rests on a soft mode, and is very sensitive to the lattice and the temperature."]}}, "with_frozen_ions": {"method": "r²SCAN+rVV10, on 4×3 k-points with 0.15 eV of Gaussian smearing. A charged sheet over the film draws in 3×10¹² electrons per cm², and the values come from a straight line through the potential's change in the film. The ions are frozen.", "program": "Our DFT code (PAW, 500 eV)", "known_error": "The permittivity was 5% too high on average, against 36 measured crystals. This inverse capacitance wasn't compared with measurements. A k-mesh twice as fine moved it by up to 0.3 m²/F on ten electrodes. VASP repeated it within 0.5 on five of the six stacks that had a value in both codes.", "errors_from_the_lines_bend_and_any_leak_alone": {"permittivity": 0.04, "inverse_capacitance_m2_per_F": 0.2}, "electronic_permittivity": 4.85, "inverse_interface_capacitance_m2_per_F": 3.2, "added_oxide_thickness_A": 1.1}, "bulk_crystal": {"method": "The dielectric response of the film's bulk crystal in r²SCAN+rVV10, along the film's normal, at 0 K and in a fixed cell", "program": "our DFT code", "known_error": "Against measurements, the electronic value was 5% too high on average (41 crystals). The static one was a median of 5% off (43), but up to 60% too high where a mode is soft, and over three times too high in rutile.", "pressure_at_this_lattice_GPa": 1.4, "static_permittivity": 31.9, "electronic_permittivity": 4.93}, "structure": {"about": "As relaxed above. The first 108 atoms are the film's.", "cell_in_the_plane_A": [[3.562, 5.038], [-7.125, 5.038]], "symbols": "Hf O O Hf O O Hf O O Hf O O Hf O O Hf O O Hf O O Hf O O Hf O O Hf O O Hf O O Hf O O Hf O O Hf O O Hf O O Hf O O Hf O O Hf O O Hf O O Hf O O Hf O O Hf O O Hf O O Hf O O Hf O O Hf O O Hf O O Hf O O Hf O O Hf O O Hf O O Hf O O Hf O O Hf O O Hf O O Hf O O O Ru O O Ru O O Ru O O Ru O O Ru O O Ru O O Ru O O Ru O O Ru O O Ru O O Ru O O Ru O O Ru O O Ru O O Ru O O Ru O O Ru O O Ru O O Ru O O Ru O O Ru O O Ru O O Ru O O Ru O", "positions_A": "-1.77 6.77 40.80; -3.55 8.04 41.08; 0.00 5.63 41.15; 0.00 4.30 39.54; -1.77 5.45 39.28; -5.33 2.97 39.22; -1.77 7.29 37.24; -3.52 3.77 37.47; -3.55 6.30 37.27; -3.56 4.83 35.67; -1.78 5.91 35.50; -5.27 3.40 35.60; -1.77 7.41 33.72; -3.50 8.91 33.88; 0.09 6.44 33.78; -3.58 5.00 31.99; -1.80 5.94 32.22; -1.78 8.53 31.98; -1.82 7.68 30.03; -3.63 9.06 30.30; -3.43 6.47 30.21; -3.34 5.08 28.34; -1.59 6.20 28.26; -2.31 8.59 28.24; -1.80 7.57 26.46; -3.67 8.50 26.03; -3.53 6.07 26.50; -3.64 5.30 24.45; -1.96 6.49 24.48; -5.06 3.90 24.77; -1.58 7.74 22.78; -3.42 8.71 23.04; -4.18 6.20 22.68; -3.56 5.15 20.95; -1.80 6.03 21.65; -5.37 4.09 21.07; -5.33 6.77 40.81; 0.01 3.00 41.09; -3.55 5.64 41.15; -3.55 4.30 39.54; -5.32 5.45 39.29; 1.79 2.97 39.23; 1.79 2.26 37.25; -3.56 8.79 37.47; 0.01 1.27 37.37; 0.01 -0.19 35.74; -5.36 5.90 35.58; 1.76 3.41 35.59; 1.75 2.41 33.78; -0.04 3.91 33.79; -3.65 6.42 33.73; 0.01 -0.12 32.15; -5.40 6.05 31.83; 1.81 3.51 32.08; 1.82 2.55 30.20; 0.35 4.12 30.13; -0.04 1.60 29.96; -0.05 0.10 28.52; -5.21 6.12 28.45; 1.94 3.65 28.27; 1.83 2.28 26.70; 0.06 3.62 26.49; 0.03 1.02 26.70; -7.10 5.02 24.72; -5.44 6.51 24.80; 1.62 4.24 24.43; 1.68 2.74 23.03; -0.37 3.87 22.83; 0.18 1.28 22.59; 3.44 4.97 21.07; -3.76 6.76 19.88; 1.75 3.98 21.49; -1.77 1.73 40.81; -3.55 3.00 41.09; 0.02 0.60 41.15; -3.55 9.35 39.54; 1.78 5.44 39.30; -1.77 2.96 39.24; -1.78 2.27 37.23; -0.01 3.77 37.45; 0.00 6.31 37.30; 0.01 4.87 35.67; -1.75 0.85 35.61; -1.79 3.40 35.57; -1.76 2.50 33.65; -3.52 3.91 33.75; -0.01 1.37 33.77; 0.02 5.02 31.98; -1.71 1.03 31.91; -1.74 3.54 31.85; -1.94 2.44 30.14; -3.66 3.97 30.06; -0.14 6.55 30.42; 0.08 4.86 28.20; -1.97 1.18 28.36; -1.61 3.68 28.45; -1.83 2.49 26.54; -3.63 3.47 27.10; 0.06 6.21 26.23; -0.30 4.97 24.68; -1.21 1.67 24.69; -2.08 4.00 25.05; -1.70 2.36 22.85; -3.30 3.77 22.65; 0.16 6.35 23.17; 0.09 5.25 21.18; -1.85 1.46 20.99; -0.29 3.86 19.82; -1.70 1.40 6.00; -0.34 2.32 6.93; -0.44 0.51 7.78; -1.35 3.04 8.35; -2.95 2.28 9.22; 0.77 1.54 10.07; -1.89 1.54 10.65; -0.28 2.28 11.52; -0.44 0.51 12.37; -1.35 3.04 12.92; -2.97 2.30 13.78; 0.79 1.54 14.64; -1.91 1.54 15.20; -0.28 2.32 16.04; -0.49 0.54 16.83; -1.36 3.02 17.49; -2.96 2.33 18.36; -6.31 6.24 19.46; -5.27 3.92 6.00; -3.90 4.84 6.93; -4.00 3.02 7.78; -4.91 5.56 8.35; -6.52 4.80 9.21; -2.79 4.06 10.07; -5.47 4.06 10.64; -3.86 4.81 11.50; -4.02 3.04 12.35; -4.90 5.55 12.94; -6.50 4.80 13.81; -2.79 4.06 14.65; -5.44 4.06 15.25; -3.81 4.81 16.11; -4.02 3.03 16.98; -4.86 5.62 17.52; -6.58 4.88 18.14; -2.86 4.08 19.34; 0.08 3.92 6.00; 1.44 4.84 6.93; 1.34 3.02 7.78; 0.44 5.56 8.35; -1.17 4.80 9.22; 2.56 4.06 10.07; -0.11 4.05 10.65; 1.50 4.81 11.52; 1.34 3.03 12.37; 0.43 5.56 12.92; -1.20 4.82 13.76; 2.56 4.05 14.66; -0.14 4.07 15.19; 1.45 4.80 16.06; 1.31 3.04 16.99; 0.43 5.54 17.54; -1.12 4.75 18.41; 2.68 4.16 19.20; -3.48 6.44 6.00; -2.12 7.36 6.93; -2.22 5.54 7.78; -3.13 8.08 8.35; -4.73 7.32 9.21; -1.01 6.58 10.07; -3.69 6.58 10.64; -2.08 7.34 11.50; -2.24 5.56 12.34; -3.11 8.07 12.94; -4.73 7.32 13.80; -1.01 6.58 14.64; -3.65 6.56 15.22; -2.04 7.29 16.10; -2.20 5.54 17.00; -3.15 8.08 17.50; -4.73 7.35 18.43; -0.64 6.40 19.43"}, "notes_on_the_results": {"warnings": ["In the film's middle, bonds have changed by 0.16 Å rms and the spacing by +1.8%. So it is no longer quite the named crystal.", "At the interface, 1 O of the film's atoms lost at least half of their bonds within it."]}, "run_times": ["structure search with the learned potential PET-MAD and D3 (180 atoms): 805 s on 16 vCPUs (AMD EPYC).", "r²SCAN+rVV10 relaxation of the stack in our DFT code (180 atoms): 796 s on 32 vCPUs (AMD EPYC).", "r²SCAN+rVV10 gating of the stack with frozen ions in our DFT code (180 atoms): 632 s on 32 vCPUs (AMD EPYC).", "r²SCAN+rVV10 gating of the stack with relaxed ions in our DFT code (180 atoms): 2,661 s on 60 vCPUs (Intel Xeon).", "r²SCAN+rVV10 dielectric response of the bulk crystal in our DFT code (3 atoms): 16 s on 16 vCPUs (AMD EPYC)."]}